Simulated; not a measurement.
{"formula": "Sm4Mo4O11", "space_group": "Pbam", "property": "magnetic ground state among collinear orders", "method": {"name": "r²SCAN+U (U = 2.7 eV on Mo)", "program": "our DFT code", "known_error": "On oxides and halides with a U in our tests, it told rightly whether a magnet has a net moment or is an antiferromagnet in 158 of 184, missed measured ordered moments by 0.3 μB on average, and gave an order to 10 of 11 that really have none. Its competing phases and elements may have used any of our builds. Put on one zero, their energies agreed within 0.13 meV per atom in nine of ten, but about one magnetic run in fifty ended in another state."}, "notes": ["The moments are spins alone, and a site's is that within a sphere whose radius is about 0.4 of its atom's shortest bond. That holds only a third to three quarters of a 4d or 5d ion's spin.", "A label such as Mo1 counts that element's sites, in the structure's order.", "A real form can lie above another if it is made at high pressure or temperature. DFT can also misrank two forms, as r²SCAN puts rutile above anatase, and hcp Co above bcc.", "Sm is calculated as trivalent, with its 4f electrons held in the core, so their moment and levels are left out. Its PAW file is pslibrary's, regenerated with an added f projector that was set by agreement with VASP.", "Sm's empty 4f level may really lie below the conduction band, and narrow the gap.", "The gap in r²SCAN+U may be too narrow, but a U on Mo or W can also open a gap in a crystal that is really a metal."], "caution": "Some of these results are doubtful; see the notes after them.", "structure": {"cell": {"a": 10.926, "b": 16.204, "c": 5.773}, "sites": [["Sm", "4g", 0.0802, 0.0981, 0], ["Sm", "4g", 0.1851, 0.7773, 0], ["Sm", "4h", 0.0978, 0.2384, 0.5], ["Sm", "4h", 0.1208, 0.9236, 0.5], ["Mo", "4g", 0.0944, 0.4291, 0], ["Mo", "4h", 0.0838, 0.4391, 0.5], ["Mo", "8i", 0.134, 0.5863, 0.2248], ["O", "4e", 0, 0, 0.2552], ["O", "4g", 0.0411, 0.6638, 0], ["O", "4g", 0.2396, 0.5145, 0], ["O", "4h", 0.0497, 0.6502, 0.5], ["O", "4h", 0.223, 0.5257, 0.5], ["O", "8i", 0.0393, 0.827, 0.2538], ["O", "8i", 0.1853, 0.3636, 0.2602], ["O", "8i", 0.2291, 0.1723, 0.2369]], "relaxed_in": "r²SCAN+U (U = 2.7 eV on Mo)", "starting_structure": "a measured one from the Crystallography Open Database"}, "values": {"magnetic_order_without_4f_moments": "ferrimagnetic", "kind_of_order_is_decided_in_this_method": false, "net_moment_without_4f_moments_μB_per_formula_unit": 0.0, "site_moments_without_4f_moments_μB": {"Mo1": [1.3, -1.3, 0.95, -0.95], "Mo2": [0.94, -0.94], "Mo3": [0.74, -0.74, 0.47, -0.47], "O8": [0.04, -0.04, 0.01, -0.01]}, "list_of_orders": [{"order": "the ground state's order (spins opposed in all of the Mo2–Mo2 pairs at 2.57 Å, all of the Mo1–Mo3 pairs at 2.77 Å, half of the Mo1–Mo2 pairs at 2.88 Å and half of the Mo1–Mo3 pairs at 6.48 Å)", "energy_meV_per_magnetic_atom": -37}, {"order": "spins opposed in all of the Mo1–Mo3 pairs at 2.77 Å and all at 6.48 Å (0.5 to 1.0 μB on only 3/4 of the Mo)", "energy_meV_per_magnetic_atom": -13.4}, {"order": "spins opposed in all of the Mo1–Mo3 pairs at 2.77 Å and none at 6.48 Å (0.5 to 1.0 μB on only 3/4 of the Mo)", "energy_meV_per_magnetic_atom": -13.4}, {"order": "parallel spins on Mo1 with Mo2 opposed (0.3 to 0.9 μB on only half of the Mo)", "energy_meV_per_magnetic_atom": 0}]}, "ground_state": {"method": "r²SCAN+U", "program": "our DFT code", "energy_above_hull_meV_per_atom": 154}, "notes_on_the_results": {"notes": ["A like structure relaxes to a lower minimum, which may have another magnetic order, so the kind of order isn't decided.", "A second start reached a lower form with another magnetic state, so the kind of order isn't decided.", "By their coarse meshes of k-points, the list's energies can be several meV off.", "Started from a learned potential's guess instead, DFT relaxes the crystal into another form, with space group Pbam and 13.85 Å³ per atom, which is 36 meV per atom lower. That form is antiferromagnetic, with moments of up to 1.51 μB within atomic spheres.", "Another structure of this formula, one from the Materials Project in space group Pbam, which starts out like the crystal and relaxes to a lower minimum that is 3% larger in volume, lies 36 meV per atom below the crystal.", "The lowest calculated mixture of competing phases rests on the fitted energy of Mo, with which that metal's compounds are usually off by 0.1 eV for each of its atoms, and seldom by over 0.3. Alloys and other metal-rich compounds of Mo are left out in r²SCAN+U, and one of them might lower the mixture.", "Its opposed Mo moments are equal, as in an antiferromagnet, and it counts as ferrimagnetic only because the cell that was calculated lacks the symmetry that relates their sites in the structure that is given. Spins are parallel out to 2.60 Å, and opposed in all of the Mo2–Mo2 pairs at 2.69 Å and in all of the Mo1–Mo3 pairs at 2.82 Å. That leaves out the Mo atoms with smaller moments.", "This is the lowest state found from 17 collinear starts. The list's distances and energies, per magnetic atom, are from rougher runs with fewer k-points, on the structure relaxed from parallel spins. With the two compared states relaxed and with the full k-points, this state lies 79 meV per magnetic atom below the state whose large Mo spins are parallel. The list leaves out further states, from −7.6 up. The atoms that count as magnetic here are 3/4 of the Mo.", "In its magnetic order, a distortion shifts atoms by up to 0.06 Å, which is averaged out in the structure that is given. Before that averaging, half of Mo3 has 5 O at 2.07 to 2.12 Å and half has 5 O at 2.02 to 2.11 Å; Mo2 has 4 O at 2.06 to 2.17 Å; 3/4 of Mo1 has 4 O (1 at 2.09, 2 at 2.10 and 1 at 2.12 Å) and 1/4 has 4 O (2 at 2.08, 1 at 2.10 and 1 at 2.12 Å).", "The electrons with a U may settle in several states, and this is the lowest that a search found in this cell.", "A U works against bonds between atoms of Mo or W, and favours moments in their place: in our tests with r²SCAN, it removed the pairs of MoO₂'s measured structure, and took the real La₂Mo₂O₇ from 9 to 67 meV per atom above the hull. This crystal has such bonds, so its energy above the hull is probably too high. Here such atoms have moments and lie near enough to bond, so those moments, the structure and any gap may be false."]}}